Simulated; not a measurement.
{"formula": "Sc3Ni4Sn4", "space_group": "Immm", "property": "Mössbauer parameters", "of": {"nucleus": "119Sn"}, "method": {"name": "r²SCAN", "program": "dft", "known_error": "In our tests its isomer shifts missed 27 measured ones by 0.12 mm/s on average, and its splittings were typically a quarter off, and too large for tin(II)."}, "notes": ["The parameters are for atoms at rest. Velocities are for the γ ray of 23.87 keV. The splitting has the sign of eQVzz, for the excited level's tabulated quadrupole moment Q of −132 mb (Stone, IAEA, INDC(NDS)-0833, 2021). A site's number counts its element's sites in the structure's order.", "The isomer shift is against CaSnO₃ or SnO₂, from the density at the nucleus by a straight line that is fitted to the measured shifts of 27 sites. How well it ranks similar crystals hasn't been tested.", "Spin–orbit coupling is left out, which can move the gradients at and beside Sn. In our tests it moved some heavy elements' by next to nothing, and Bi's in Bi₂Se₃ by over half.", "The remaining notes are on the crystal's structure and ground state.", "r²SCAN puts grey tin, the reference for Sn, about 0.1 eV per atom too far below white tin, the metal (against the real difference in Mehl et al., arXiv:2010.07168). So a metal's formation energy can be about 0.1 eV too high for each Sn atom, as our fit to measured intermetallics also finds, with a wide scatter. That changes its energy above the hull only where elemental Sn is a competing phase."], "caution": "The crystal's structure or ground state is in some doubt; see the notes after the results.", "structure": {"cell": {"a": 4.43, "b": 3.379, "c": 26.451}, "sites": [["Sc", "2a", 0, 0, 0], ["Sc", "4j", 0.5, 0, 0.1484], ["Ni", "4i", 0, 0, 0.2629], ["Ni", "4j", 0.5, 0, 0.4049], ["Sn", "4i", 0, 0, 0.4459], ["Sn", "4j", 0.5, 0, 0.3099]], "relaxed_in": "r²SCAN", "starting_structure": "a guess, made by putting other elements into a known structure and scaling its cell"}, "values": {"sites": {"Sn1": {"isomer_shift_mm_per_s": 1.78, "quadrupole_splitting_mm_per_s": 1.81, "Vzz_1e21_V_per_m2": -20.9, "asymmetry": 0.53, "Vzz_axis": "along a"}, "Sn2": {"isomer_shift_mm_per_s": 1.66, "quadrupole_splitting_mm_per_s": -1.48, "Vzz_1e21_V_per_m2": 17.7, "asymmetry": 0.23, "Vzz_axis": "along b"}}, "mean_isomer_shift_mm_per_s": 1.72}, "ground_state": {"method": "r²SCAN", "program": "dft", "energy_above_hull_meV_per_atom": 152, "magnetic_order": "none"}, "notes_on_the_results": {"notes": ["By Löwdin's projections, Sn1's valence shell holds 1.40 s and 3.18 p electrons, of which the p orbital along the axis of Vzz holds 1.22 electrons, and the two across it 0.98 each on average; Sn2's valence shell holds 1.43 s and 3.26 p electrons, of which the p orbital along the axis of Vzz holds 0.95 electrons, and the two across it 1.15 each on average. These counts move charge from anions to cations, so they compare only between sites with like neighbours, and to about 0.03 electron. In our tests such counts followed large changes of a gradient, but not always those of about 10%. In a few test crystals an s electron was worth about +3.6 mm/s of shift, and a p electron −0.4.", "The remaining notes are on the crystal's structure and ground state.", "The crystal's relaxation moved far from the starting structure.", "Another structure of this formula, one built by analogy with a form of Sc₃Ni₄Ge₄, in space group Immm too but with its atoms arranged differently, lies 79 meV per atom below the crystal."]}, "run_times": {"this_property": ["r²SCAN single point with electric field gradients (11 atoms, 960 k-points): 27 s on 16 vCPUs (AMD EPYC).", "r²SCAN single point with electric field gradients (11 atoms, 480 k-points): 62 s on 4 vCPUs (Intel Xeon).", "r²SCAN single point (11 atoms, 480 k-points): 78 s on 4 vCPUs (Intel Xeon).", "Together these used 17 vCPU-minutes."]}}